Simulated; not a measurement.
{"formula": "Co2AlGe2", "space_group": "P-3m1", "property": "plasma frequency and Fermi velocity", "method": {"name": "r²SCAN", "program": "The DFT code and BoltzTraP2 26.3.1", "known_error": "In our tests on 28 metals, its plasma frequencies missed the measured ones by 13% in the median and were mostly too high, most of all in the magnets Fe and FeSn, at 1.7 and 2.6 times the measured."}, "notes": ["BoltzTraP2 interpolated the bands from 366 irreducible k-points. The sums over the Fermi surface are at 300 K, without spin–orbit coupling. The plasma frequency is Drude's, unscreened. All electrons are taken to have one mean free path λ, which isn't calculated. Correlations that make electrons heavier are left out.", "The remaining notes are on the crystal's structure and ground state.", "r²SCAN puts the magnetic metals Cr, Fe and Co too low in energy beside many of their compounds, so one that has been made can seem unstable, most of all where that element is among its competing phases."], "structure": {"cell": {"a": 4.023, "c": 4.72}, "sites": [["Co", "2d", "1/3", "2/3", 0.1565], ["Al", "1a", 0, 0, 0], ["Ge", "2d", "1/3", "2/3", 0.6564]], "relaxed_in": "r²SCAN", "starting_structure": "a calculated one from the Alexandria database"}, "values": {"plasma_frequency_eV": 4.07, "rms_fermi_velocity_1e5_m_per_s": 5.03, "resistivity_times_mean_free_path_1e-16_ohm_m2": 15.4, "lowest_plasma_frequency_eV": 3.37, "highest_plasma_frequency_eV": 4.37, "resistivity_times_mean_free_path_along_best_axis_1e-16_ohm_m2": 13.3, "resistivity_times_mean_free_path_along_worst_axis_1e-16_ohm_m2": 22.6}, "ground_state": {"method": "r²SCAN", "program": "dft", "energy_above_hull_meV_per_atom": 81, "magnetic_order": "none"}, "notes_on_the_results": {"notes": ["The plasma frequency is 4.37 eV in the ab plane and 3.37 along c, with a root mean square of 4.07. On their own k-mesh, these sums have 0.33 states per eV and atom at the Fermi level.", "The resistivity times λ is 13.3 × 10⁻¹⁶ Ω m² in the ab plane and 22.6 along c, with a harmonic mean of 15.4."]}, "run_times": {"this_property": ["r²SCAN single point with band energies, 3 runs (5 atoms, 900 k-points): from 12 s (bands at 131 k-points) to 15 s (bands at 366 k-points) on 4 vCPUs (AMD EPYC), summing to 40 s.", "BoltzTraP2, band interpolation and Boltzmann transport, 2 runs (5 atoms, 3 bands): 5 s (131 irreducible k-points) and 5 s (366 irreducible k-points) on 4 vCPUs (AMD EPYC).", "Together these used 3.3 vCPU-minutes."]}}